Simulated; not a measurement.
{"formula": "Sr2Pt2Ag", "space_group": "C2/c", "property": "plasma frequency and Fermi velocity", "method": {"name": "r²SCAN", "program": "The DFT code and BoltzTraP2 26.3.1", "known_error": "In our tests on 28 metals, its plasma frequencies missed the measured ones by 13% in the median and were mostly too high, most of all in the magnets Fe and FeSn, at 1.7 and 2.6 times the measured."}, "notes": ["BoltzTraP2 interpolated the bands from 617 irreducible k-points. The sums over the Fermi surface are at 300 K, without spin–orbit coupling. The plasma frequency is Drude's, unscreened. All electrons are taken to have one mean free path λ, which isn't calculated. Correlations that make electrons heavier are left out."], "caution": "The crystal's structure or ground state is in some doubt; see the notes after the results.", "values": {"plasma_frequency_eV": 3.29, "rms_fermi_velocity_1e5_m_per_s": 5.66, "resistivity_times_mean_free_path_1e-16_ohm_m2": 27.2, "lowest_plasma_frequency_eV": 2.65, "highest_plasma_frequency_eV": 3.82, "resistivity_times_mean_free_path_along_best_axis_1e-16_ohm_m2": 22.2, "resistivity_times_mean_free_path_along_worst_axis_1e-16_ohm_m2": 37.5}, "structure": {"cell": {"a": 10.042, "b": 5.794, "c": 8.524, "beta": 104.37}, "sites": [["Sr", "8f", 0.1499, 0.1446, 0.1511], ["Pt", "8f", 0.1346, 0.3616, 0.5048], ["Ag", "4e", 0, 0.6472, 0.25]], "relaxed_in": "r²SCAN", "starting_structure": "a calculated one, made by putting other elements into a structure from the Materials Project or the Crystallography Open Database and relaxing it with the learned potential PET-OMat"}, "ground_state": {"method": "r²SCAN", "program": "dft", "energy_above_hull_meV_per_atom": 21, "magnetic_order": "none"}, "notes_on_the_results": {"notes": ["The plasma frequency is 3.82 eV at 12° from a, 3.28 along b and 2.65 at 12° from the normal to the ab plane, with a root mean square of 3.29. On their own k-mesh, these sums have 0.31 states per eV and atom at the Fermi level.", "The resistivity times λ is 22.2 × 10⁻¹⁶ Ω m² at 15° from a, 25.9 along b and 37.5 at 15° from the normal to the ab plane, with a harmonic mean of 27.2.", "The remaining notes are on the crystal's structure and ground state.", "The crystal lies 21 meV per atom above another structure of this formula, one from Alexandria in space group Immm."]}, "run_times": {"this_property": ["r²SCAN single point with band energies, 5 runs (10 atoms, 200 k-points): from 17 s (bands at 93 k-points) to 33 s (bands at 320 k-points) on 16 vCPUs (AMD EPYC), summing to 2.1 min.", "BoltzTraP2, band interpolation and Boltzmann transport, 3 runs (10 atoms, 4 bands): from 3 s (93 irreducible k-points) to 4 s (617 irreducible k-points) on 4 vCPUs (AMD EPYC), summing to 10 s.", "Together these used 34 vCPU-minutes."]}}